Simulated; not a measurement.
{"formula": "FeTa2Se4", "space_group": "C2/m", "property": "magnetic ground state among collinear orders", "method": {"name": "r²SCAN", "program": "dft", "known_error": "On metals of V to Ni other than oxides and halides in our tests, it told rightly whether a magnet has a net moment or is an antiferromagnet in 82 of 96, made strong magnets' net moments 14% too large on average, and gave moments to 13 of 22 that have no magnetic order. Its competing phases and elements may have used any of our builds. Put on one zero, their energies agreed within 0.13 meV per atom in nine of ten, but about one magnetic run in fifty ended in another state."}, "notes": ["The moments are spins alone, and a site's is that within a sphere whose radius is about 0.4 of its atom's shortest bond.", "The values with spin–orbit coupling rest on a further run, with no atom moved and the spins started along c. All the others leave it out.", "Plain r²SCAN's moments in the antiferromagnetic metals that we tested were about right where the measured ones are large, but 1 to 2 μB too high where those are about 2 μB or less. Plain r²SCAN also gives moments, small or large, to many metals that have no magnetic order.", "Without a U, r²SCAN can turn an insulating sulfide or selenide with moments into a metal, as r²SCAN did GaV₄S₈ in our tests, though most such metals had no gap in HSE06 either.", "r²SCAN puts the magnetic metals Cr, Fe and Co too low in energy beside many of their compounds, so this crystal's energy above the hull may be too high."], "caution": "Some of these results are doubtful; see the notes after them.", "structure": {"cell": {"a": 13.949, "b": 3.468, "c": 6.311, "beta": 115.84}, "sites": [["Fe", "2a", 0, 0, 0], ["Ta", "4i", 0.2541, 0, 0.3159], ["Se", "4i", 0.1024, 0, 0.4443], ["Se", "4i", 0.3607, 0, 0.0242]], "relaxed_in": "r²SCAN", "starting_structure": "a guess, made by putting other elements into a known structure and scaling its cell"}, "values": {"magnetic_order": "antiferromagnetic", "kind_of_order_is_decided_in_this_method": true, "net_moment_μB_per_formula_unit": 0.0, "site_moments_μB": {"Fe": [3.23, -3.23]}, "with_spin_orbit": {"sizes_of_spin_moments_μB": {"Fe": 3.23}}, "without_it_on_the_same_k_points": {"sizes_of_spin_moments_μB": {"Fe": 3.23}}, "list_of_orders": [{"order": "spins opposed in none of the Fe–Fe pairs at 3.48 Å, all at 6.31 Å and all at 7.20 Å", "energy_meV_per_magnetic_atom": -29}, {"order": "the ground state's order (spins opposed in all of the Fe–Fe pairs at 3.48 Å, all at 6.31 Å and 1/4 at 7.20 Å)", "energy_meV_per_magnetic_atom": -28}, {"order": "spins opposed in none of the Fe–Fe pairs at 3.48 Å, none at 6.31 Å and half at 7.20 Å", "energy_meV_per_magnetic_atom": -24}, {"order": "spins opposed in all of the Fe–Fe pairs at 3.48 Å, none at 6.31 Å and 3/4 at 7.20 Å", "energy_meV_per_magnetic_atom": -21}, {"order": "parallel spins", "energy_meV_per_magnetic_atom": 0}]}, "ground_state": {"method": "r²SCAN", "program": "dft", "energy_above_hull_meV_per_atom": 81}, "notes_on_the_results": {"notes": ["By their coarse meshes of k-points, the list's energies can be several meV off.", "Spins are opposed in all of the Fe–Fe pairs at 3.47 Å. The spins form alternating (1 1 −1) layers, 3.0 Å apart.", "This is the lowest state found from eight collinear starts. The list's distances and energies, per Fe, are from rougher runs with fewer k-points, on the structure relaxed from parallel spins. With the two compared states relaxed and with the full k-points, this state lies 29 meV per Fe below parallel spins. The order that is lowest in the list has no final run to set against this one, so the pattern of the opposed spins is in doubt. The list leaves out further states, from −19.8 up."]}}